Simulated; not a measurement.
{"formula": "Sr3CrSbO7", "space_group": "I4mm", "property": "electric field gradients and quadrupole couplings", "method": {"name": "r²SCAN+U (U = 1 eV on Cr)", "program": "dft", "known_error": "In our tests on 74 crystals, none a known magnet or with a U, 83 quadrupole couplings lay typically 10% from the measured ones, but small ones can be far off, and in four salts with nearly degenerate d orbitals Fe's Mössbauer splittings were mostly 1.6 to 3 times too large."}, "notes": ["The gradients are for atoms at rest. Vzz is the tensor's principal value of largest size. A coupling is the size of eQVzz/h, for the isotope's tabulated quadrupole moment Q (Stone, IAEA, INDC(NDS)-0833, 2021). A site's number counts its element's sites in the structure's order.", "Spin–orbit coupling is left out, which can move the gradients at and beside Sb. In our tests it moved some heavy elements' by next to nothing, and Bi's in Bi₂Se₃ by over half.", "The gradients are those of the magnetic state, whose order, uneven filling of the orbitals or slight distortion can give a site a gradient or an asymmetry that the structure's symmetry forbids. Where it makes a site's atoms differ, the largest is given. An NQR line leaves out the hyperfine field of that order, which would split it.", "The remaining notes are on the crystal's structure and ground state.", "In our tests on oxides, the gap in r²SCAN with a U missed measured ones by 0.5 eV on average, and was about as often too wide as too narrow.", "r²SCAN+U can choose the wrong magnetic order, or give one to a crystal that really has none."], "values": {"sites": {"Sr1": {"Vzz_1e21_V_per_m2": 0.69, "asymmetry": 0.0, "isotope": "87Sr", "quadrupole_coupling_size_MHz": 5.06, "highest_NQR_line_MHz": 0.844}, "Sr2": {"Vzz_1e21_V_per_m2": 3.67, "asymmetry": 0.0, "isotope": "87Sr", "quadrupole_coupling_size_MHz": 27.1, "highest_NQR_line_MHz": 4.51}, "Sr3": {"Vzz_1e21_V_per_m2": -8.3, "asymmetry": 0.0, "isotope": "87Sr", "quadrupole_coupling_size_MHz": 61.2, "highest_NQR_line_MHz": 10.2}, "Cr": {"Vzz_1e21_V_per_m2": 5.15, "asymmetry": 0.0, "isotope": "53Cr", "quadrupole_coupling_size_MHz": 18.7, "highest_NQR_line_MHz": 9.35}, "Sb": {"Vzz_1e21_V_per_m2": -17.9, "asymmetry": 0.0, "Vzz_axis": "along c (towards a neighbouring O)", "isotope": "121Sb", "quadrupole_coupling_size_MHz": 235, "highest_NQR_line_MHz": 70.6}, "O1": {"Vzz_1e21_V_per_m2": 2.81, "asymmetry": 0.0, "isotope": "17O", "quadrupole_coupling_size_MHz": 1.74, "highest_NQR_line_MHz": 0.521}, "O2": {"Vzz_1e21_V_per_m2": 11.5, "asymmetry": 0.0, "isotope": "17O", "quadrupole_coupling_size_MHz": 7.13, "highest_NQR_line_MHz": 2.14}, "O3": {"Vzz_1e21_V_per_m2": 9.03, "asymmetry": 0.0, "isotope": "17O", "quadrupole_coupling_size_MHz": 5.59, "highest_NQR_line_MHz": 1.68}, "O4": {"Vzz_1e21_V_per_m2": 5.64, "asymmetry": 0.13, "isotope": "17O", "quadrupole_coupling_size_MHz": 3.49, "highest_NQR_line_MHz": 1.04}, "O5": {"Vzz_1e21_V_per_m2": 11.8, "asymmetry": 0.08, "isotope": "17O", "quadrupole_coupling_size_MHz": 7.31, "highest_NQR_line_MHz": 2.19}}}, "structure": {"cell": {"a": 3.942, "c": 20.743}, "sites": [["Sr", "2a", 0, 0, 0], ["Sr", "2a", 0, 0, 0.1628], ["Sr", "2a", 0, 0, 0.3712], ["Cr", "2a", 0, 0, 0.5773], ["Sb", "2a", 0, 0, 0.7765], ["O", "2a", 0, 0, 0.483], ["O", "2a", 0, 0, 0.6845], ["O", "2a", 0, 0, 0.8719], ["O", "4b", 0, 0.5, 0.0828], ["O", "4b", 0, 0.5, 0.2808]], "relaxed_in": "r²SCAN+U (U = 1 eV on Cr)", "starting_structure": "a calculated one, made by putting other elements into a structure from the Materials Project or the Crystallography Open Database and relaxing it with the learned potential PET-OMat"}, "ground_state": {"method": "r²SCAN+U", "program": "dft", "energy_above_hull_meV_per_atom": 22, "magnetic_order": "antiferromagnetic"}, "notes_on_the_results": {"notes": ["By Löwdin's projections, Sb's p orbital along the axis of Vzz holds 0.60 electrons, and the two across it 0.58 each on average. These counts move charge from anions to cations, so they compare only between sites with like neighbours, and to about 0.03 electron. In our tests an imbalance of under 0.2 electron followed the gradient poorly."]}, "run_times": {"this_property": ["r²SCAN+U single point with electric field gradients (24 atoms, 189 k-points, spin-polarised): 41 s on 16 vCPUs (AMD EPYC).", "r²SCAN+U single point (24 atoms, 189 k-points, spin-polarised): 80 s on 16 vCPUs (AMD EPYC).", "Together these used 32 vCPU-minutes."]}}